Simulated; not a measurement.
{"material": "amorphous SiO₂/largely crystalline HfO₂ with an oxide layer of 75% Dy and 25% Nb", "family": "dipole layers between amorphous silica and largely crystalline hafnia", "design": {"dopant": "Dy", "codopant": "Nb", "share": 25}, "added_cations_1e14_per_cm2": {"Dy": 5.44, "Nb": 1.81}, "method": "Learned potentials made this structure. NEP89 quenched the two films, and PET-MAD relaxed them, and then, with every mass set to 25 u, melted the middle of the stack at 5000 K, held it at 3200 K for 4.5 ps, cooled it to 1400 K in 9 ps and then to 100 K, and relaxed it. r²SCAN in our DFT code at 500 eV (PAW, Γ point, dipole correction) then relaxed it for up to 12 steps, towards 0.12 eV/Å. Atoms tagged 0 stayed where the potentials put them, and those tagged 2 moved as one body. The undoped stacks' and crystalline oxides' values were calculated beforehand in our DFT code, with the same PAW files. A threshold shift is the vacuum step of a blank, which is the same stack with a layer of HfO₂, less this stack's. The learned potential is poor for open 4f shells, so it melted Y in place of Dy, and only the DFT relaxation tells the two apart. There Dy is trivalent, with its 4f electrons held in the core, so their levels are left out of the gap.", "check_against_measurements": "This method missed its check: for six elements, differences between mean shifts were 0.32 V off, where 0.25 was allowed and predicting no change gives 0.44. That supports a large change's direction, and not its size. The other quantities are unchecked. Measured with Dy alone, in other stacks: about −0.25 V from a 1 nm cap, of which an unknown share reached the interface (Van Elshocht et al., Journal of Vacuum Science and Technology B 27, 209, 2009). No measured shift was compared for Nb.", "limits": "There is no silicon channel, gate metal or fixed charge, and the layer was put at the interface by hand. The potentials have no explicit long-range electrostatics. PET-MAD's energies favour large dipoles more than r²SCAN's do, so it probably exaggerates differences between layers. The slab's free faces can set its gap. The melt's height is fixed by an assumed volume for each oxide, which the added thickness mostly repeats.", "note": "This is one small glass. Its step scatters from glass to glass by 0.6 to 1.2 V, depending on the layer, so only the mean of many is a prediction. A state's shares are as our DFT code divides it among the atoms, and another division would give other shares.", "caution": "Some of these results are doubtful; see the notes after them.", "zero_of_the_shifts": "The blank only adds HfO₂ to HfO₂, which should shift nothing, yet its vacuum step lies 0.26 ± 0.05 V from that of the stack with no layer, for an unknown cause. So the zero of these shifts is unsure by about that much, and those from the blank were mostly more negative than the measured ones.", "threshold_shift_of_all_cells_V": {"mean": -0.32, "standard_error": 0.066, "cells": 128, "mean_from_the_stack_with_no_layer": -0.056}, "r2SCAN": {"vacuum_step_hafnia_less_silica_eV": -0.831, "slab_gap_eV": 3.487, "highest_filled_state_shares": {"Si": 0.0, "O": 0.95, "Hf": 0.04, "Nb": 0.0, "Dy": 0.0}, "lowest_empty_state_shares": {"Si": 0.0, "O": 0.35, "Hf": 0.07, "Nb": 0.57, "Dy": 0.02}, "threshold_shift_V": -0.77, "largest_force_left_eV_per_angstrom": 0.084, "dopants": {"Dy": {"effective_coordination_number": 5.29, "oxygen_bond_angstrom": 2.253, "share_of_its_oxygens_on_Si": 0.23, "share_of_its_oxygens_on_Hf": 0.73}, "Nb": {"effective_coordination_number": 4.68, "oxygen_bond_angstrom": 1.917, "share_of_its_oxygens_on_Si": 0.0, "share_of_its_oxygens_on_Hf": 0.8}}, "Si_O_Si_bridges": 45, "oxygens_on_one_Si": 6, "O_O_bonds": 0}, "structure_from_the_learned_potentials": {"cell_angstrom": [10.5, 10.5, 29.0], "elements": "Si Si Si Si O Si O O O O O O O O Si O Si O O O O Si Si O Si O Si Si O Si O Si O O Si O O Si Si O Si O O O Si O Si O O O O O O O O Si O O O Si O O O O O O Si O O O Si O O O O Hf Hf Hf O O Hf O Hf O Hf O O Hf O O Hf Hf O O Hf Hf O O Hf Hf O O O O Hf O O Hf O Hf O O Hf O O O O O O O Hf O O O O Hf Hf O O O O O Hf Hf O O O O O O O O Hf Hf Nb Dy O Dy O Dy O O O Dy O O Dy Dy O O O O O Nb O O", "tags": "1011010101001010100110011001000000101001000111001101111100101101010111101222222221111221111221211111112211122121212122121112112122111222121222221111111111111111111111", "positions_angstrom": [[5.112, 10.126, 11.808], [0.029, 0.477, 6.099], [4.002, 2.354, 11.767], [1.922, 2.375, 9.722], [0.359, 4.674, 5.46], [9.474, 2.659, 10.763], [9.82, 3.483, 7.482], [8.899, 1.353, 11.538], [0.684, 6.24, 7.669], [9.069, 9.636, 12.557], [0.181, 1.954, 5.447], [3.672, 9.9, 7.751], [0.011, 7.543, 9.879], [10.15, 7.222, 5.47], [4.3, 3.933, 9.363], [7.643, 7.976, 5.548], [10.332, 6.161, 9.057], [6.54, 6.491, 7.346], [8.519, 3.264, 5.179], [4.422, 10.066, 10.342], [1.084, 8.937, 11.944], [5.299, 6.483, 8.358], [2.772, 0.63, 7.149], [2.665, 3.837, 9.573], [8.283, 10.316, 11.334], [7.267, 3.893, 7.401], [9.726, 9.904, 8.62], [3.034, 4.931, 13.222], [4.418, 3.445, 7.85], [9.18, 8.419, 5.975], [9.658, 9.838, 5.299], [4.358, 3.107, 6.28], [4.987, 6.878, 5.268], [2.139, 1.494, 8.378], [0.176, 5.022, 11.812], [1.559, 10.446, 6.307], [4.638, 8.902, 12.773], [0.732, 6.16, 6.039], [6.57, 6.749, 5.758], [5.122, 7.969, 8.992], [3.713, 6.039, 5.93], [9.44, 8.628, 7.594], [3.912, 6.239, 7.534], [4.875, 2.906, 10.49], [3.925, 9.063, 9.164], [3.804, 6.34, 12.852], [8.556, 4.02, 8.356], [9.779, 0.637, 7.543], [4.73, 1.082, 12.451], [9.898, 6.191, 12.519], [2.232, 6.563, 5.538], [0.333, 2.308, 9.974], [5.179, 5.312, 9.496], [9.999, 2.312, 14.724], [8.368, 3.192, 9.724], [1.122, 8.66, 10.366], [7.074, 5.351, 5.108], [8.817, 5.601, 8.679], [9.856, 3.604, 12.014], [9.993, 3.36, 5.87], [0.332, 5.094, 10.181], [2.59, 8.32, 9.722], [3.708, 4.437, 5.582], [0.613, 9.928, 9.448], [3.584, 1.677, 6.191], [1.658, 4.813, 12.412], [7.146, 3.866, 5.776], [2.556, 1.835, 11.152], [5.337, 7.256, 14.815], [8.554, 9.975, 9.757], [4.179, 7.669, 13.748], [5.812, 2.971, 5.546], [2.204, 4.898, 18.296], [0.777, 6.663, 23.839], [7.78, 6.662, 23.832], [4.28, 0.044, 22.362], [6.029, 2.708, 23.462], [7.779, 0.046, 22.363], [6.029, 4.179, 22.069], [9.532, 6.707, 21.876], [9.528, 2.708, 23.469], [8.238, 2.895, 20.004], [2.32, 6.581, 19.69], [7.783, 5.648, 20.355], [2.231, 9.934, 15.446], [6.031, 6.706, 21.876], [9.53, 4.179, 22.078], [4.122, 4.004, 18.188], [9.637, 0.009, 18.177], [4.145, 5.746, 20.098], [6.186, 9.818, 19.453], [7.78, 5.294, 22.359], [7.775, 3.856, 23.889], [0.726, 5.425, 20.237], [0.78, 5.296, 22.365], [0.279, 4.187, 18.587], [5.991, 4.378, 18.926], [7.866, 0.189, 20.301], [9.361, 6.349, 16.445], [2.794, 1.495, 19.687], [8.498, 7.741, 15.283], [4.943, 8.171, 19.136], [2.526, 1.459, 21.88], [2.528, 9.432, 22.078], [9.518, 1.426, 19.699], [0.862, 0.068, 20.1], [4.243, 0.111, 20.216], [0.777, 0.046, 22.365], [6.031, 1.456, 21.879], [6.101, 6.462, 19.478], [2.526, 6.71, 21.881], [9.687, 8.063, 17.78], [4.279, 5.294, 22.36], [5.205, 3.459, 16.508], [4.281, 6.661, 23.835], [6.507, 9.679, 17.429], [9.528, 9.43, 22.073], [4.28, 3.854, 23.888], [0.091, 9.84, 14.99], [6.03, 9.428, 22.072], [6.291, 2.765, 20.103], [7.506, 8.113, 19.734], [6.635, 6.661, 17.474], [0.779, 1.413, 23.84], [9.342, 5.627, 18.39], [9.192, 7.04, 19.826], [2.529, 2.708, 23.465], [3.348, 2.11, 17.85], [7.778, 9.104, 23.89], [0.776, 9.106, 23.89], [1.825, 10.195, 17.485], [4.098, 2.981, 20.088], [2.055, 5.968, 16.344], [2.528, 7.958, 23.466], [4.28, 9.103, 23.889], [0.78, 3.856, 23.892], [0.526, 6.965, 15.472], [7.78, 1.413, 23.839], [4.107, 5.906, 17.046], [4.278, 1.412, 23.834], [2.529, 4.18, 22.076], [9.529, 1.459, 21.882], [6.03, 7.956, 23.462], [9.528, 7.957, 23.462], [8.875, 2.838, 16.017], [8.545, 9.614, 16.426], [2.068, 7.568, 17.89], [5.992, 5.377, 15.87], [2.9, 8.093, 14.725], [5.36, 1.28, 16.705], [0.663, 7.964, 19.996], [7.639, 1.443, 15.975], [2.184, 0.782, 14.12], [4.841, 8.169, 16.916], [0.384, 4.737, 16.592], [2.823, 4.97, 14.814], [10.158, 7.987, 13.586], [0.25, 0.768, 13.278], [9.57, 2.653, 17.759], [3.898, 3.598, 12.813], [4.147, 10.114, 16.077], [6.058, 1.363, 18.755], [8.183, 4.635, 15.765], [0.631, 9.292, 18.561], [0.864, 2.546, 19.638], [6.711, 10.146, 11.606]]}, "structure_after_r2SCAN": {"cell_angstrom": [10.5, 10.5, 29.0], "elements": "Si Si Si Si O Si O O O O O O O O Si O Si O O O O Si Si O Si O Si Si O Si O Si O O Si O O Si Si O Si O O O Si O Si O O O O O O O O Si O O O Si O O O O O O Si O O O Si O O O O Hf Hf Hf O O Hf O Hf O Hf O O Hf O O Hf Hf O O Hf Hf O O Hf Hf O O O O Hf O O Hf O Hf O O Hf O O O O O O O Hf O O O O Hf Hf O O O O O Hf Hf O O O O O O O O Hf Hf Nb Dy O Dy O Dy O O O Dy O O Dy Dy O O O O O Nb O O", "tags": "1011010101001010100110011001000000101001000111001101111100101101010111101222222221111221111221211111112211122121212122121112112122111222121222221111111111111111111111", "positions_angstrom": [[5.22, 10.02, 11.71], [0.029, 0.477, 6.099], [4.142, 2.201, 11.639], [1.943, 2.306, 9.762], [0.359, 4.674, 5.46], [9.426, 2.608, 10.789], [9.82, 3.483, 7.482], [8.704, 1.379, 11.52], [0.684, 6.24, 7.669], [9.306, 9.672, 12.449], [0.181, 1.954, 5.447], [3.672, 9.9, 7.751], [0.09, 7.493, 9.891], [10.15, 7.222, 5.47], [4.334, 3.891, 9.363], [7.643, 7.976, 5.548], [10.349, 6.124, 9.054], [6.54, 6.491, 7.346], [8.519, 3.264, 5.179], [4.526, 10.082, 10.248], [1.304, 9.0, 11.814], [5.299, 6.483, 8.358], [2.772, 0.63, 7.149], [2.709, 3.762, 9.661], [8.344, 10.291, 11.342], [7.267, 3.893, 7.401], [9.726, 9.904, 8.62], [3.138, 4.798, 12.984], [4.418, 3.445, 7.85], [9.18, 8.419, 5.975], [9.658, 9.838, 5.299], [4.358, 3.107, 6.28], [4.987, 6.878, 5.268], [2.139, 1.494, 8.378], [0.211, 4.934, 11.732], [1.559, 10.446, 6.307], [4.613, 8.783, 12.55], [0.732, 6.16, 6.039], [6.57, 6.749, 5.758], [5.186, 7.973, 8.969], [3.713, 6.039, 5.93], [9.44, 8.628, 7.594], [3.912, 6.239, 7.534], [4.971, 2.756, 10.341], [3.989, 9.057, 9.118], [3.804, 6.226, 12.501], [8.556, 4.02, 8.356], [9.779, 0.637, 7.543], [4.946, 0.997, 12.347], [9.974, 6.16, 12.359], [2.232, 6.563, 5.538], [0.368, 2.176, 10.148], [5.175, 5.296, 9.495], [10.523, 2.184, 14.32], [8.394, 3.154, 9.686], [1.217, 8.628, 10.257], [7.074, 5.351, 5.108], [8.817, 5.601, 8.679], [9.769, 3.62, 11.979], [9.993, 3.36, 5.87], [0.376, 4.997, 10.097], [2.669, 8.271, 9.628], [3.708, 4.437, 5.582], [0.656, 9.883, 9.37], [3.584, 1.677, 6.191], [1.68, 4.623, 12.336], [7.146, 3.866, 5.776], [2.654, 1.654, 11.12], [5.708, 7.006, 14.243], [8.585, 9.978, 9.752], [4.382, 7.44, 13.436], [5.812, 2.971, 5.546], [2.626, 4.87, 17.808], [1.189, 6.566, 23.338], [8.192, 6.565, 23.331], [4.692, -0.054, 21.86], [6.441, 2.611, 22.961], [8.191, -0.052, 21.862], [6.441, 4.082, 21.568], [9.943, 6.61, 21.375], [9.94, 2.611, 22.967], [8.611, 2.806, 19.538], [2.762, 6.509, 19.238], [8.18, 5.554, 19.857], [2.658, 9.798, 15.237], [6.442, 6.609, 21.375], [9.942, 4.082, 21.577], [4.506, 3.903, 17.665], [10.11, -0.039, 17.721], [4.567, 5.647, 19.634], [6.584, 9.716, 18.969], [8.192, 5.196, 21.858], [8.187, 3.759, 23.388], [1.17, 5.346, 19.75], [1.192, 5.198, 21.863], [0.706, 4.119, 18.106], [6.378, 4.27, 18.408], [8.275, 0.093, 19.792], [9.649, 6.262, 16.064], [3.174, 1.339, 19.117], [8.806, 7.731, 14.94], [5.378, 8.048, 18.579], [2.938, 1.362, 21.378], [2.94, 9.334, 21.577], [9.913, 1.362, 19.224], [1.247, -0.014, 19.679], [4.65, -0.016, 19.707], [1.189, -0.051, 21.864], [6.443, 1.359, 21.378], [6.511, 6.331, 18.967], [2.937, 6.613, 21.38], [10.078, 8.004, 17.398], [4.691, 5.197, 21.859], [5.609, 3.356, 15.996], [4.693, 6.563, 23.334], [6.965, 9.595, 16.961], [9.94, 9.333, 21.572], [4.692, 3.756, 23.386], [0.546, 9.736, 14.727], [6.442, 9.331, 21.571], [6.665, 2.665, 19.607], [7.889, 8.017, 19.264], [7.188, 6.509, 16.957], [1.19, 1.316, 23.338], [9.752, 5.536, 17.972], [9.58, 6.972, 19.363], [2.941, 2.61, 22.964], [3.779, 2.008, 17.299], [8.19, 9.007, 23.388], [1.188, 9.008, 23.389], [2.347, 10.222, 17.257], [4.476, 2.854, 19.531], [2.418, 6.023, 15.955], [2.94, 7.861, 22.965], [4.692, 9.006, 23.388], [1.191, 3.759, 23.391], [0.82, 6.906, 15.081], [8.191, 1.316, 23.337], [4.584, 5.865, 16.628], [4.69, 1.314, 23.333], [2.941, 4.083, 21.575], [9.94, 1.362, 21.381], [6.441, 7.859, 22.961], [9.94, 7.86, 22.961], [9.331, 2.757, 15.53], [8.987, 9.626, 16.014], [2.42, 7.572, 17.48], [6.416, 5.22, 15.379], [3.291, 7.817, 14.643], [5.797, 1.191, 16.21], [1.072, 7.903, 19.594], [8.081, 1.37, 15.488], [2.65, 0.62, 13.893], [5.414, 8.037, 16.379], [0.746, 4.706, 16.156], [3.152, 4.844, 14.57], [10.377, 7.953, 13.349], [0.79, 0.603, 12.945], [9.952, 2.595, 17.291], [4.018, 3.494, 12.588], [4.613, 9.962, 15.639], [6.457, 1.265, 18.255], [8.603, 4.54, 15.269], [1.052, 9.192, 18.167], [1.297, 2.438, 19.094], [6.818, 9.884, 11.635]]}, "notes_on_the_results": {"known_limit": "Where our DFT code holds a lanthanide's 4f shell in the core, it uses pslibrary's PAW files with an added f projector. That projector was set by agreement with VASP, so a repeat in VASP isn't wholly independent. "}, "run_times": ["melt and quench of 2 cells with the learned potential PET-MAD, 64 runs (166 atoms): 2,020 to 5,031 s each on 4 vCPUs (AMD EPYC, Intel Xeon).", "r²SCAN relaxation in our DFT code, 128 runs (166 atoms): 117 to 952 s each on 16 vCPUs (AMD EPYC, Intel Xeon).", "HSE06 single point in our DFT code, 4 runs (166 atoms): 514 to 1,185 s each on 16 vCPUs (AMD EPYC, Intel Xeon)."]}